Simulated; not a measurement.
{"formula": "RbK2Cu2Cl7", "space_group": "I4/mmm", "property": "relaxed structure and formation energy", "method": {"name": "r²SCAN+U+rVV10 (U = 3 eV on Cu)", "program": "dft", "known_error": "On oxides, oxysalts and halides of mono- and divalent Cu in our tests, each left out of the fit of its elements' energies, it missed measured formation enthalpies by 0.02 eV per atom on average. Its competing phases and elements may have used any of our builds. Put on one zero, their energies agreed within 0.13 meV per atom in nine of ten, but about one magnetic run in fifty ended in another state."}, "notes": ["A learned potential took the relaxation's first steps, and DFT finished it. No distortion of lower symmetry was looked for, except any that an order of spins or orbitals brings, so the crystal may be unstable against one.", "The hull is built from a list of measured and predicted phases of these elements, in the same method. Most of those were relaxed by a learned potential and then loosely by DFT, which in a few left the potential's cell as it was.", "The energies of the metals with a U, and of O₂, F₂ and Cl₂, each have a shift that is fitted to measured formation enthalpies.", "The states at the Fermi level are averaged over about 0.1 eV.", "A label such as Cl1 counts that element's sites, in the structure's order.", "The formation energy is relative to bcc Rb, bcc K, Cu's fitted energy and Cl₂'s fitted energy.", "Our list of phases has no other structure of this formula, so none was compared.", "r²SCAN+U+rVV10 can choose the wrong magnetic order, or give one to a crystal that really has none."], "caution": "Some of these results are doubtful; see the notes after them.", "structure": {"cell": {"a": 4.891, "c": 24.281}, "sites": [["Rb", "2a", 0, 0, 0], ["K", "4e", 0, 0, 0.1792], ["Cu", "4e", 0, 0, 0.4018], ["Cl", "2b", 0, 0, 0.5], ["Cl", "4e", 0, 0, 0.3064], ["Cl", "8g", 0, 0.5, 0.0959]], "relaxed_in": "r²SCAN+U+rVV10 (U = 3 eV on Cu)", "before_relaxation": {"source": "a calculated one from the Alexandria database", "space_group": "I4/mmm", "cell": {"a": 4.909, "c": 25.134}, "sites": [["Rb", "2a", 0, 0, 0], ["K", "4e", 0, 0, 0.181], ["Cu", "4e", 0, 0, 0.4026], ["Cl", "2b", 0, 0, 0.5], ["Cl", "4e", 0, 0, 0.3073], ["Cl", "8g", 0, 0.5, 0.0954]]}}, "values": {"formation_energy_eV_per_atom": -1.487, "energy_above_hull_meV_per_atom": 35, "band_gap_eV": 0.0, "states_at_fermi_level_per_eV_per_atom": 0.14, "unenhanced_sommerfeld_coefficient_mJ_per_K2_per_mol_of_atoms": 0.34, "density_g_per_cm3": 3.08, "volume_Å3_per_atom": 24.21, "magnetic_order": "antiferromagnetic", "kind_of_order_is_decided_in_this_method": true, "net_moment_μB_per_formula_unit": 0.0, "dimensions_of_bonding": 3, "is_polar": false, "nearest_neighbours_Å": {"Cu–Cl": 2.32, "K–Cl": 3.09, "Rb–Cl": 3.38}, "neighbours": {"Rb": "12 Cl (8 at 3.38 and 4 at 3.46 Å) [RbCl₁₂ cuboctahedron]", "K": "9 Cl (1 at 3.09, 4 at 3.17 and 4 at 3.48 Å)", "Cu": "6 Cl (1 at 2.32, 1 at 2.38 and 4 at 2.45 Å) [CuCl₆ octahedron]", "Cl1": "2 Cu at 2.38 Å (180° apart) and 4 Rb at 3.46 Å", "Cl2": "1 Cu at 2.32 Å and 5 K (1 at 3.09 and 4 at 3.48 Å)", "Cl3": "2 Cu at 2.45 Å (177° apart), 2 K at 3.17 Å and 2 Rb at 3.38 Å"}, "shortest_distances_of_other_pairs_Å": {"K–Cu": 3.98}, "lowest_mixture_of_other_formulas": [{"formula": "KCuCl3", "space_group": "P2_1/c", "share_of_atoms": 0.556, "formation_energy_eV_per_atom": -1.373, "structure_is_from": "the Materials Project"}, {"formula": "Rb3Cu2Cl7", "space_group": "Ccce", "share_of_atoms": 0.333, "formation_energy_eV_per_atom": -1.533, "structure_is_from": "the Materials Project"}, {"formula": "KCl", "space_group": "Fm-3m", "share_of_atoms": 0.111, "formation_energy_eV_per_atom": -2.232, "structure_is_from": "the Materials Project"}], "energy_above_that_mixture_meV_per_atom": 35}, "notes_on_the_results": {"notes": ["Through its 6 Cl, Cu shares corners with 5 Cu (Cu–Cl–Cu 177 to 180°). That count leaves out Rb and K.", "Occupations of the d shells' natural orbitals, out of 1 for each spin, with U = 3 eV on Cu: Cu, majority 1.00 × 3, 0.99, 0.98 and minority 1.00 × 3, 0.90, 0.64.", "The electrons with a U may settle in several states, and this is the lowest that a search found in this cell.", "The crystal comes out as a metal with its U, which suits insulators: a U favours moments, and an order of charges or orbitals that would open a gap can be missed."]}, "run_times": {"relaxation_and_ground_state": ["The learned potential PET-MAD, first guess at the structure, which DFT may not use (12 atoms): 8 s on 4 vCPUs (AMD EPYC).", "r²SCAN+U+rVV10 single point, 10 runs (12 atoms): from 12 s (100 k-points, light settings) to 45 s (49 k-points, spin-polarised) on 4 vCPUs, summing to 3.5 min.", "r²SCAN+U+rVV10 single point, 8 runs: from 13 s (24 atoms, 50 k-points, spin-polarised, light settings) to 33 s (24 atoms, 100 k-points, spin-polarised, light settings) on 16 vCPUs (Intel Xeon), summing to 2.9 min.", "r²SCAN+U+rVV10 relaxation, 5 runs (12 atoms, 128 k-points, spin-polarised): from 21 s (6 steps) to 78 s (10 steps) on 16 vCPUs (Intel Xeon), summing to 3.4 min.", "r²SCAN+U+rVV10 search for the lowest filling of the orbitals, 2 runs (12 atoms, 9 k-points, spin-polarised, light settings): 60 s to 1.9 min each on 4 vCPUs (Intel Xeon).", "r²SCAN+U+rVV10 single point with band energies (12 atoms, 288 k-points, bands at 87 k-points, spin-polarised): 46 s on 16 vCPUs (Intel Xeon).", "Together these used 2.3 vCPU-hours."]}}